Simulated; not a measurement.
{"formula": "Ag3UCl8", "space_group": "C222", "property": "effective masses", "method": {"name": "r²SCAN+U without spin–orbit coupling or phonons, as the bare bands' conductivity masses, averaged over each edge's carriers at 300 K", "program": "The DFT code and BoltzTraP2 26.3.1"}, "notes": ["A carrier's mass is the harmonic mean over directions.", "The distance to the next band is the least at one k-point, among the states within 0.1 eV of the edge.", "The masses are averaged over magnetic domains.", "The moments are held in their order, which a real crystal may have lost at 300 K. Another order, even of nearly the same energy, can halve or double a heavy mass.", "Values are capped at 50 mₑ. A heavier mass is only rough, and the interpolation's noise can make it far too light.", "These masses can depend strongly on the U, and with the same U two codes differed by a quarter in one of our tests. Real carriers in such a crystal may hop as small polarons, which are left out.", "In reality an actinide's 5f bands are much changed by spin–orbit coupling and by correlation, which are left out, so the figures for any edge that is made of them are only a rough guide.", "The remaining notes are on the crystal's structure and ground state.", "The ground state's moments on uranium are the spins alone, without the orbital moments that spin–orbit coupling brings. The real moments on uranium, and their order, may be quite different, or they may vanish.", "In our tests on UO₂, CeO₂ and CeF₃, the gap in r²SCAN+U was about 1 to 3 eV too narrow (against the measured gaps in Chen and Kaltsoyannis, J. Phys. Chem. C 126, 11426, 2022; Lukens et al., Chemical Science, 2023; and Itoh et al., Journal of Luminescence, 2009).", "With spin–orbit coupling a gap in r²SCAN+U is usually too narrow, so it needn't be nearer the real one than the gap without.", "r²SCAN+U can choose the wrong magnetic order, or give one to a crystal that really has none."], "caution": "Some of these results are doubtful; see the notes after them.", "values": {"electron_mass_mₑ": "over 50", "electron_masses_by_direction_mₑ": {"along c": "over 50", "along a": "over 50", "along b": "over 50"}, "electron_density_of_states_mass_mₑ": 16, "effective_density_of_conduction_states_at_300_K_per_cm3": 1.6e+21, "distance_to_the_next_conduction_band_of_its_spin_eV": 0.03, "hole_mass_mₑ": 3.4, "hole_masses_by_direction_mₑ": {"along b": 1.8, "along c": 3.7, "along a": 14}, "hole_density_of_states_mass_mₑ": 6.2, "effective_density_of_valence_states_at_300_K_per_cm3": 3.9e+20, "distance_to_the_next_valence_band_of_its_spin_eV": 0.0}, "structure": {"cell": {"a": 9.094, "b": 8.599, "c": 8.786}, "sites": [["Ag", "2a", 0, 0, 0], ["Ag", "4k", 0.25, 0.25, 0.8763], ["U", "2d", 0, 0, 0.5], ["Cl", "4g", 0, 0.284, 0], ["Cl", "4h", 0, 0.2884, 0.5], ["Cl", "8l", 0.2004, -0.0027, 0.7073]], "relaxed_in": "r²SCAN+U (U = 1 eV on uranium)", "starting_structure": "a calculated one from the Alexandria database"}, "ground_state": {"method": "r²SCAN+U", "program": "dft", "energy_above_hull_meV_per_atom": 46, "magnetic_order": "antiferromagnetic", "kind_of_order_is_decided_in_this_method": false}, "notes_on_the_results": {"notes": ["Electrons: 53 mₑ along c, 140 along a and 180 along b, with a harmonic mean of 94. Their density-of-states mass, with all bands and valleys, is 16.0 mₑ. At the edge's own wavevector, the next band of its spin lies 0.10 eV higher. Among the states within 0.1 eV of the edge, that vertical distance falls to about 0.03 eV.", "The gap of these bands, 1.31 eV, is well under HSE06's, 2.42, so their edges may be other states than the real ones, or have other shapes.", "The magnetic cell is twice as large as the crystal's primitive cell. That folds the bands, so the next band can be the same one, brought from another wavevector.", "The remaining notes are on the crystal's structure and ground state.", "The magnetic order is undecided, since the lowest states are too close to rank with confidence."], "on_the_method": {"known_error": "We have no test on magnets or on bands as narrow as its electrons' and holes', whose masses depend strongly on the functional and the U, and whose real carriers often hop as small polarons."}}, "run_times": {"this_property": ["r²SCAN+U single point with band energies, 8 runs (24 atoms, 64 k-points, spin-polarised): from 4.1 min (bands at 32 k-points) to 14 min (bands at 160 k-points) on 16 vCPUs (Intel Xeon), summing to 82 min.", "BoltzTraP2, band interpolation and Boltzmann transport (24 atoms, 26 bands, 476 irreducible k-points): 6 s on 4 vCPUs (Intel Xeon).", "Together these used 22 vCPU-hours."]}}